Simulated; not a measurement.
{"formula": "Sc4Pd2AgGa", "space_group": "R-3m", "property": "electric field gradients and quadrupole couplings", "method": {"name": "r²SCAN", "program": "our DFT code", "known_error": "In our tests on 74 crystals, 83 quadrupole couplings of various elements lay typically 10% from the measured ones, and within 25% four times in five, though small ones can be far off."}, "notes": ["The gradients are for atoms at rest. Vzz is the tensor's principal value of largest size. A coupling is the size of eQVzz/h, for the isotope's tabulated quadrupole moment Q (Stone, IAEA, INDC(NDS)-0833, 2021). A site's number counts its element's sites in the structure's order.", "The gradient at Pd is what is left of large parts that cancel. In our repeats of gradients over 0.3 × 10²¹ V/m² that passed our other checks, our DFT code's and VASP's sizes differed by over a quarter at 3 of 36 sites of Pd and 12 of 55 of Pt."], "caution": "Some of these results are doubtful; see the notes after them.", "values": {"sites": {"Sc1": {"Vzz_1e21_V_per_m2": 0.05, "asymmetry": 0.0, "isotope": "45Sc", "quadrupole_coupling_size_MHz": 0.292, "highest_NQR_line_MHz": 0.063}, "Sc2": {"Vzz_1e21_V_per_m2": -0.28, "asymmetry": 0.0, "isotope": "45Sc", "quadrupole_coupling_size_MHz": 1.49, "highest_NQR_line_MHz": 0.318}, "Pd": {"Vzz_1e21_V_per_m2": -0.68, "asymmetry": 0.0, "isotope": "105Pd", "quadrupole_coupling_size_MHz": 10.8, "highest_NQR_line_MHz": 3.25}, "Ag": {"Vzz_1e21_V_per_m2": -1.38, "asymmetry": 0.0}, "Ga": {"Vzz_1e21_V_per_m2": -0.65, "asymmetry": 0.0, "Vzz_axis": "along c (towards a neighbouring Sc)", "isotope": "69Ga", "quadrupole_coupling_size_MHz": 2.68, "highest_NQR_line_MHz": 1.34}}}, "structure": {"cell": {"a": 4.713, "c": 23.246}, "sites": [["Sc", "6c", 0, 0, 0.1252], ["Sc", "6c", 0, 0, 0.376], ["Pd", "6c", 0, 0, 0.2475], ["Ag", "3a", 0, 0, 0], ["Ga", "3b", 0, 0, 0.5]], "relaxed_in": "r²SCAN", "starting_structure": "a calculated one from the Alexandria database"}, "ground_state": {"method": "r²SCAN", "program": "our DFT code", "energy_above_hull_meV_per_atom": 27, "magnetic_order": "none"}, "notes_on_the_results": {"notes": ["By Löwdin's projections, Ga's p orbital along the axis of Vzz holds 1.01 electrons, and the two across it 0.98 each on average. These counts move charge from anions to cations, so they compare only between sites with like neighbours, and to about 0.03 electron. In our tests an imbalance of under 0.2 electron followed the gradient poorly.", "At Sc1, Sc2, Pd and Ag, a coarser mesh of k-points may change the gradient by up to a quarter, or by 0.04 × 10²¹ V/m² where it is small."]}, "run_times": {"this_property": ["Our DFT code, r²SCAN single point with electric field gradients, 2 runs (8 atoms): 8 s (1,372 k-points) and 16 s (2,916 k-points) on 16 vCPUs (AMD EPYC).", "Our DFT code, r²SCAN single point (8 atoms, 784 k-points): 23 s on 4 vCPUs (AMD EPYC).", "Together these used 7.9 vCPU-minutes."]}}